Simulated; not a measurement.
{"formula": "La6Co13Pb", "space_group": "I4/mcm", "property": "orbital make-up of the electronic states", "method": {"name": "r²SCAN, with Löwdin's projections of the states", "program": "our DFT code", "known_error": "In our tests on 61 crystals, our DFT code and VASP agreed within 0.05 eV on a centre and 1 point on a share nine times in ten, but another choice of orbitals often changes a share by 10 to 60% of itself, and typically moves a centre by 0.1 eV, or by 0.3 for an early metal's d and 0.7 for a metal's p."}, "notes": ["Our DFT code projects the states on free atoms' orbitals, made orthogonal by Löwdin's method, and our own script averages over energy, so counts and shares are approximate.", "A shell's centre is the mean energy of the middle 80% of its filled states, over all its element's atoms, and its marks are the means around their 10% and 90% points. Its count includes its share of the bonds, so a formally empty shell has one too.", "Energies are from the Fermi level, and states are counted down to −12 eV, or −17 for La 5d, Pb 6s and Pb 6p. A shell may have gaps between its marks, so its centre is a mean and needn't be a level. Weight in a distant band can pull a mark far out, and the centre too.", "Densities of states are of both spins, and are converged to about 5%, except beside narrow peaks and in dips. Those at the Fermi level are averaged over about 0.1 eV, so beside a steep edge they take in its tail.", "The rest of the states lies in shells that aren't named, such as most elements' outer s, or in no orbital, as between the atoms. Most metals' empty p shells aren't projected on, so their neighbours' counts and shares take in part of that weight.", "The d shell of La is wide enough to take in part of the neighbours' states, so its weight in the filled states and at the Fermi level can be too high.", "The f shell of La is empty in the free atom, so its count is mixed in from other states, and its weight in the filled states and at the Fermi level depends much on the projection.", "These states are calculated without spin–orbit coupling, which would split Pb 6p.", "The remaining notes are on the crystal's structure and ground state.", "r²SCAN puts the magnetic metals Cr, Fe and Co too low in energy beside many of their compounds, so one that has been made can seem unstable, most of all where that element is among its competing phases.", "r²SCAN can give a metal moments that are too large, or that the real one lacks, and can choose the wrong order."], "structure": {"cell": {"a": 7.949, "c": 24.244}, "sites": [["La", "8f", 0, 0, 0.1023], ["La", "16l", 0.1562, 0.6562, 0.1821], ["Co", "4d", 0, 0.5, 0], ["Co", "16k", 0.064, 0.2096, 0], ["Co", "16l", 0.1124, 0.6124, 0.4146], ["Co", "16l", 0.1791, 0.6791, 0.0543], ["Pb", "4a", 0, 0, 0.25]], "relaxed_in": "r²SCAN", "starting_structure": "a calculated one from the Materials Project"}, "values": {"filled_shells": {"La 5d": {"electrons_per_atom": 2.4, "centre_eV": -1.68, "lower_mark_eV": -4.6, "upper_mark_eV": -0.4}, "La 4f": {"electrons_per_atom": 0.2, "centre_eV": -1.26, "lower_mark_eV": -3.3, "upper_mark_eV": -0.3}, "Co 3d": {"electrons_per_atom": 7.7, "centre_eV": -2.66, "lower_mark_eV": -4.6, "upper_mark_eV": -0.8}, "Pb 6s": {"electrons_per_atom": 1.4, "centre_eV": -8.54, "lower_mark_eV": -8.7, "upper_mark_eV": -7.8}, "Pb 6p": {"electrons_per_atom": 3.0, "centre_eV": -1.67, "lower_mark_eV": -2.6, "upper_mark_eV": -0.6}}, "states_at_the_fermi_level_per_eV_per_atom": 0.63, "mean_states_per_eV_per_atom_in_ranges_from_the_fermi_level": {"−1.5 to 0 eV": 1.03, "−0.3 to 0 eV": 0.85, "0 to 0.3 eV": 0.89, "0 to 1.5 eV": 1.21}, "shares_at_the_fermi_level_percent": {"Co 3d": 61, "La 5d": 23, "La 4f": 3, "Pb 6p": 2, "the rest": 12}, "states_at_the_fermi_level_per_eV_per_atom_of_its_element": {"La 5d": 0.48, "La 4f": 0.053, "Co 3d": 0.59, "Pb 6s": 0.013, "Pb 6p": 0.2}}, "ground_state": {"method": "r²SCAN", "program": "our DFT code", "energy_above_hull_meV_per_atom": 14, "magnetic_order": "ferromagnetic"}, "notes_on_the_results": {"notes": ["Within 1.5 eV of the Fermi level the density of states, per eV and atom and averaged over about 0.1 eV, is highest (1.49) at +1.15 eV. Within 1.5 eV of the Fermi level it is lowest (0.63) at the Fermi level."]}, "run_times": {"this_property": ["Our DFT code, r²SCAN single point with density of states (40 atoms, 5×5×5 k-mesh, 9×9×9 k-mesh for the density of states, spin-polarised): 12 min on 16 vCPUs (Intel Xeon)."]}}